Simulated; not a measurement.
{"formula": "SrHfSi3O9", "space_group": "P-6c2", "property": "band gap under pressure", "method": {"name": "r²SCAN, from cells of slightly less and more volume with the shape and atoms relaxed, at 0 K", "program": "dft", "known_error": "In our tests of r²SCAN on nine mostly stiff crystals without moments, the gap's dE/d ln V was on average 1.0 eV from the measured one and its dE/dP 7 meV per GPa, though a soft crystal's error per GPa can be many times that."}, "notes": ["The slopes leave out spin–orbit coupling, which can change them.", "The remaining notes are on the crystal's structure and ground state.", "The gap in r²SCAN is typically 20 to 30% too narrow, by our tests."], "structure": {"cell": {"a": 6.622, "c": 10.036}, "sites": [["Sr", "2a", 0, 0, 0], ["Hf", "2c", "1/3", "2/3", 0], ["Si", "6k", 0.4333, 0.052, 0.25], ["O", "6k", 0.419, 0.2912, 0.25], ["O", "12l", 0.0877, 0.394, 0.1157]], "relaxed_in": "r²SCAN", "starting_structure": "a guess, made by putting other elements into another crystal's structure, and relaxing or resizing it with learned potentials"}, "values": {"gap_slope_with_pressure_meV_per_GPa": 42.7, "gap_slope_with_log_volume_eV": -4.83, "least_direct_gap_slope_with_log_volume_eV": -4.6, "hydrostatic_bulk_modulus_GPa": 113}, "ground_state": {"method": "r²SCAN", "program": "dft", "energy_above_hull_meV_per_atom": 2, "band_gap_eV": 5.4, "band_gap_with_spin_orbit_eV": 5.4, "magnetic_order": "none"}, "notes_on_the_results": {"notes": ["With 2% less and more volume (steps of 0.02 in ln V), and the shape and atoms relaxed, the pressure changes by +2.38 and −2.15 GPa, which is a bulk modulus of 113 GPa. Each 1% of volume changes a by 0.39% and c by 0.21%.", "The r²SCAN gap changes by +93 meV when squeezed and by −100 meV when stretched, so dE/d ln V is −4.83 eV and dE/dP is 42.7 meV per GPa.", "The least direct gap changes by +88 meV when squeezed and by −96 meV when stretched, so its dE/d ln V is −4.60 eV and its dE/dP is 40.7 meV per GPa."]}, "run_times": {"this_property": ["r²SCAN relaxation in a fixed cell, 5 runs (28 atoms, 144 k-points): from 23 s (2 steps) to 66 s (5 steps) on 16 vCPUs (AMD EPYC), summing to 3.1 min.", "r²SCAN single point with band energies, 3 runs (28 atoms, 48 k-points, bands at 35 k-points): 19 to 23 s each on 16 vCPUs (AMD EPYC), summing to 62 s.", "Together these used 67 vCPU-minutes."]}}